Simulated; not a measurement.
{"formula": "Mo2GaC", "space_group": "P6_3/mmc", "property": "core-level shift in X-ray photoemission", "of": {"line": "Ga 2p", "reference": "gallium, in space group 64"}, "method": {"name": "r²SCAN without spin–orbit coupling, with a core electron lifted to the Fermi level on one atom in a supercell of 72 atoms, and the valence electrons relaxed (ΔSCF). Our own script subtracts the reference crystal's result", "program": "VASP 6.6.1", "known_error": "In our tests on 43 lines of metals it missed the measured shifts by 0.3 eV on average, and Pd's and Pt's in intermetallics were about 0.6 too high."}, "notes": ["A positive shift is a higher binding energy than the reference's. The initial-state part is from the level's depth in the ground state, and the screening part is positive where the hole is screened less well than in the reference. Satellites, vibrations and surfaces are left out.", "The level's depth is from the crystal's own cell, and the screening part from two runs of the supercell with the same settings, with the hole and without. There the hole's atom is a species of its own, and the others may have softer PAW files.", "The reference was calculated at its measured structure."], "values": {"binding_energy_from_the_fermi_level_eV": 1116.32, "binding_energy_shift_eV": -0.08, "initial_state_part_eV": -0.19, "screening_part_eV": 0.11, "counted_from": "the Fermi level", "reference_counted_from": "the Fermi level"}, "structure": {"cell": {"a": 3.056, "c": 13.09}, "sites": [["Mo", "4f", "1/3", "2/3", 0.5889], ["Ga", "2c", "1/3", "2/3", 0.25], ["C", "2a", 0, 0, 0]], "relaxed_in": "r²SCAN", "starting_structure": "a calculated one from the Materials Project"}, "ground_state": {"method": "r²SCAN", "program": "our DFT code", "energy_above_hull_meV_per_atom": 46, "magnetic_order": "none"}, "run_times": {"this_property": ["VASP, r²SCAN ground state with its core levels, 2 runs: 88 s (8 atoms, 1,024 k-points) and 2.0 min (4 atoms, 2,700 k-points) on 16 vCPUs (AMD EPYC).", "VASP, r²SCAN ΔSCF core-level binding energy from a ground state and a core-hole run, 2 runs: 2.7 min (32 atoms, 36 k-points) and 11 min (72 atoms, 48 k-points) on 16 vCPUs.", "Together these used 4.7 vCPU-hours.", "Its runs, timed or not, include those on its reference."]}}